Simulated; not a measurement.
{"material": "amorphous Sc₀.₉Ca₀.₁O₁.₄₅ on 4H-SiC", "family": "amorphous insulators on GaN and silicon carbide", "design": {"channel": "4H-SiC", "host": "Sc", "guest": "Ca", "share": 0.1, "nitrogen": 0}, "what": "one cell of amorphous Sc₀.₉Ca₀.₁O₁.₄₅", "formula": "Ca4Sc40O64", "method": "Quenched from the melt with the learned potential PET-MAD, which also gave the vibrations, and relaxed with its cell in r²SCAN (our DFT code). The gap with vibrations is from one snapshot, so its difference from the gap at rest is noisy. A gap is at Γ. It passes over one filled level for every 20 anions, and up to as many empty ones that are spread over fewer than ten atoms. Our DFT code is version 0.2.0, and VASP is version 6.6.1, in our patched build r10. PET-MAD gives forces in two ways, as the gradient of its energy and by a quicker direct prediction, which needn't agree with it. This cell was quenched with the gradient, and the glasses in the method's own check against measurements with the direct forces. The optical permittivity is from r²SCAN in VASP.", "check_against_measurements": {"summary": "Barriers for holes were compared with 18 photoemission values from three groups, mostly of simple oxides on GaN. A change of insulator within one group's values was 0.63 eV off, against 1.03 eV for predicting no change, but among the metal oxides alone it was hardly better than predicting no change. Barriers for electrons failed the same check (1.6 eV off, no better than no change), and oxynitrides, the interface's own dipole and the other properties are unchecked.", "properties": {"barrier for holes": {"bar": "missed, with an error in a change of 0.63 eV, where 0.5 was allowed and predicting no change gives 1.03", "least_change_taken_as_resolved": "0.65 eV"}}, "failed": {"barrier for electrons": "an error in a change of 1.63 eV, against a bar of 0.50 and 1.60 for predicting no change"}}, "known_limit": "Against 12 measured cases on GaN and SiC, ten of this method's conduction edges were within about 0.8 eV, as often high as low. MgO's was about 3 eV too low, and that of an oxide of Al and Ti 1.5 eV too high. So a change in the barrier for electrons between insulators was no better than predicting none.", "caveats": ["By our own rule, a cell is partly crystallised if its cations' strongest Bragg peak is over half a perfect crystal's. Glassy ones have 0.15 to 0.4 of it, and some lie between.", "The hybrid's gaps of these glasses can miss those of real films by about 2 eV either way. Silica's is 9.9 eV against a measured 8.9 (Afanas'ev and Stesmans, 2000), and MgO's barriers on GaN are 2.3 eV for holes and 0.1 for electrons, against a measured 1.2 and 2.8 (Supardan and colleagues, 2019)."], "quench_ps": 13.8, "partly_crystallised": false, "density_g_cm3": 3.586, "optical_permittivity_zz": 4.05, "gap_ev": {"r2scan": 4.35, "hse06": 5.509, "dielectric_dependent_pbe0": 6.23, "dielectric_dependent_pbe0_with_vibrations": 5.878}, "cations": {"Ca": {"anions_around": 6.25, "median_bond_angstrom": 2.335}, "Sc": {"anions_around": 5.725, "median_bond_angstrom": 2.102}}, "largest_force_left_ev_angstrom": 0.046, "structure_from_learned_potential": {"lattice_angstrom": [[11.149, 0.0, 0.0], [0.0, 11.149, 0.0], [0.0, 0.0, 11.149]], "sites_fractional": [["O", 0.3705, 0.7252, 0.0572], ["Sc", 0.8806, 0.25, 0.5525], ["O", 0.5362, 0.0783, 0.4983], ["O", 0.7229, 0.9403, 0.9018], ["Sc", 0.8602, 0.3607, 0.024], ["Sc", 0.1997, 0.1989, 0.523], ["O", 0.0381, 0.2371, 0.6436], ["O", 0.679, 0.8972, 0.4348], ["Sc", 0.3412, 0.5604, 0.9733], ["O", 0.6952, 0.6938, 0.0885], ["O", 0.2191, 0.838, 0.2673], ["Sc", 0.3063, 0.6812, 0.3336], ["Sc", 0.8986, 0.8844, 0.8954], ["O", 0.7053, 0.566, 0.3219], ["O", 0.2097, 0.7098, 0.4819], ["O", 0.5724, 0.2587, 0.8115], ["Sc", 0.1042, 0.6979, 0.8327], ["Sc", 0.3505, 0.486, 0.5334], ["O", 0.6954, 0.5111, 0.7766], ["O", 0.5539, 0.2954, 0.3169], ["O", 0.8679, 0.0715, 0.4891], ["O", 0.7523, 0.0426, 0.219], ["O", 0.6821, 0.2872, 0.521], ["O", 0.8274, 0.1808, 0.955], ["O", 0.0888, 0.8508, 0.9347], ["Sc", 0.2848, 0.7641, 0.6414], ["Sc", 0.8382, 0.6413, 0.1917], ["O", 0.5549, 0.7228, 0.8474], ["O", 0.4004, 0.6359, 0.6207], ["O", 0.0997, 0.2523, 0.3733], ["O", 0.4554, 0.9504, 0.005], ["O", 0.2553, 0.0769, 0.3865], ["O", 0.4169, 0.5458, 0.3748], ["Sc", 0.6804, 0.8249, 0.7514], ["Sc", 0.9587, 0.1781, 0.8145], ["Sc", 0.0815, 0.5629, 0.1248], ["Sc", 0.4088, 0.8131, 0.8994], ["O", 0.2079, 0.5601, 0.2475], ["O", 0.0048, 0.3431, 0.882], ["O", 0.011, 0.0311, 0.2385], ["Sc", 0.535, 0.5854, 0.7223], ["O", 0.1813, 0.4835, 0.9911], ["Sc", 0.7373, 0.5957, 0.9421], ["Sc", 0.367, 0.8835, 0.1597], ["O", 0.3639, 0.1826, 0.6366], ["O", 0.3305, 0.322, 0.4496], ["O", 0.8655, 0.4015, 0.6655], ["O", 0.2361, 0.4048, 0.6723], ["Sc", 0.197, 0.9184, 0.4384], ["Ca", 0.5412, 0.6105, 0.204], ["O", 0.3412, 0.2547, 0.9177], ["Sc", 0.7148, 0.3856, 0.3541], ["Sc", 0.0797, 0.8887, 0.1216], ["Sc", 0.5316, 0.3575, 0.9757], ["O", 0.3728, 0.8884, 0.5215], ["O", 0.907, 0.9409, 0.06], ["Sc", 0.5081, 0.9287, 0.391], ["Sc", 0.9747, 0.3393, 0.2834], ["O", 0.154, 0.0222, 0.6004], ["Sc", 0.3751, 0.122, 0.0384], ["O", 0.8276, 0.7225, 0.8326], ["O", 0.4906, 0.0209, 0.234], ["Sc", 0.8692, 0.9509, 0.344], ["Sc", 0.4949, 0.2558, 0.492], ["O", 0.4457, 0.4688, 0.0924], ["O", 0.9639, 0.5141, 0.2535], ["O", 0.0191, 0.2625, 0.1153], ["Sc", 0.6107, 0.159, 0.2153], ["Sc", 0.6839, 0.3465, 0.6952], ["O", 0.0163, 0.5773, 0.7387], ["O", 0.2808, 0.6851, 0.8309], ["Ca", 0.345, 0.3922, 0.2572], ["O", 0.2363, 0.0074, 0.1062], ["O", 0.7805, 0.1693, 0.7103], ["O", 0.3299, 0.917, 0.7675], ["Sc", 0.1607, 0.2897, 0.9855], ["Sc", 0.0562, 0.4078, 0.7197], ["Sc", 0.1549, 0.9798, 0.7978], ["Ca", 0.0259, 0.6775, 0.391], ["Sc", 0.7066, 0.0303, 0.5691], ["Sc", 0.6761, 0.1113, 0.8504], ["O", 0.7984, 0.2914, 0.203], ["O", 0.4632, 0.784, 0.286], ["O", 0.0162, 0.8801, 0.4387], ["Sc", 0.9775, 0.9389, 0.6031], ["Sc", 0.8431, 0.5898, 0.6811], ["O", 0.8058, 0.8947, 0.6427], ["O", 0.9704, 0.001, 0.7794], ["Sc", 0.4234, 0.017, 0.643], ["O", 0.4987, 0.4076, 0.6193], ["O", 0.5886, 0.991, 0.7167], ["O", 0.2692, 0.2409, 0.139], ["O", 0.4455, 0.4744, 0.8513], ["Ca", 0.6635, 0.8968, 0.0904], ["Sc", 0.1665, 0.1347, 0.244], ["O", 0.6608, 0.6874, 0.6228], ["O", 0.0157, 0.7237, 0.1512], ["O", 0.1257, 0.136, 0.8877], ["Sc", 0.8894, 0.1109, 0.12], ["O", 0.106, 0.8126, 0.6974], ["O", 0.8774, 0.6441, 0.5186], ["Sc", 0.7314, 0.7103, 0.4516], ["Sc", 0.3815, 0.3227, 0.754], ["O", 0.6936, 0.4241, 0.0014], ["O", 0.8756, 0.3644, 0.4224], ["O", 0.8362, 0.7764, 0.3078], ["O", 0.8938, 0.543, 0.0258], ["O", 0.551, 0.1879, 0.0515]]}, "structure_after_r2scan": {"lattice_angstrom": [[10.933, -0.043, 0.02], [-0.043, 11.166, -0.085], [0.02, -0.085, 11.313]], "sites_fractional": [["O", 0.3753, 0.7241, 0.0579], ["Sc", 0.8824, 0.2515, 0.5478], ["O", 0.5358, 0.0776, 0.4991], ["O", 0.7196, 0.9414, 0.8984], ["Sc", 0.8632, 0.3592, 0.0223], ["Sc", 0.1983, 0.1992, 0.5257], ["O", 0.0392, 0.2353, 0.6445], ["O", 0.6813, 0.8983, 0.4353], ["Sc", 0.3417, 0.56, 0.9735], ["O", 0.6976, 0.6938, 0.0838], ["O", 0.2223, 0.8376, 0.2706], ["Sc", 0.3105, 0.6819, 0.3388], ["Sc", 0.8973, 0.8882, 0.8951], ["O", 0.7037, 0.5668, 0.3177], ["O", 0.2069, 0.7112, 0.4827], ["O", 0.5708, 0.2596, 0.8102], ["Sc", 0.0965, 0.7005, 0.834], ["Sc", 0.3506, 0.484, 0.5364], ["O", 0.6989, 0.5123, 0.7757], ["O", 0.5507, 0.294, 0.3192], ["O", 0.869, 0.0719, 0.4913], ["O", 0.7512, 0.0424, 0.22], ["O", 0.6828, 0.2856, 0.5219], ["O", 0.8269, 0.1775, 0.9549], ["O", 0.0883, 0.8563, 0.9342], ["Sc", 0.2808, 0.7645, 0.6402], ["Sc", 0.8378, 0.6421, 0.1907], ["O", 0.5529, 0.7244, 0.8441], ["O", 0.394, 0.6333, 0.6279], ["O", 0.0953, 0.25, 0.3753], ["O", 0.4535, 0.9502, 0.0049], ["O", 0.2579, 0.078, 0.3896], ["O", 0.42, 0.5464, 0.3804], ["Sc", 0.6786, 0.8266, 0.7499], ["Sc", 0.9568, 0.1773, 0.8125], ["Sc", 0.0842, 0.5637, 0.1264], ["Sc", 0.4053, 0.8123, 0.8996], ["O", 0.2105, 0.5612, 0.2506], ["O", 0.0036, 0.3421, 0.882], ["O", 0.01, 0.0316, 0.237], ["Sc", 0.5349, 0.585, 0.7236], ["O", 0.1821, 0.4784, 0.9961], ["Sc", 0.7454, 0.5946, 0.9394], ["Sc", 0.3694, 0.8818, 0.1605], ["O", 0.3642, 0.1837, 0.6348], ["O", 0.3281, 0.3221, 0.4507], ["O", 0.8676, 0.4027, 0.6599], ["O", 0.2365, 0.4026, 0.6724], ["Sc", 0.1992, 0.9182, 0.4374], ["Ca", 0.5407, 0.6127, 0.1987], ["O", 0.3433, 0.2544, 0.9195], ["Sc", 0.7117, 0.3879, 0.354], ["Sc", 0.0774, 0.8908, 0.1203], ["Sc", 0.5298, 0.356, 0.9753], ["O", 0.3749, 0.885, 0.5187], ["O", 0.9013, 0.9399, 0.0606], ["Sc", 0.5094, 0.9319, 0.3881], ["Sc", 0.974, 0.3405, 0.2831], ["O", 0.1593, 0.0194, 0.6021], ["Sc", 0.3746, 0.1198, 0.0387], ["O", 0.833, 0.7249, 0.8305], ["O", 0.4909, 0.0219, 0.2326], ["Sc", 0.8663, 0.9523, 0.3462], ["Sc", 0.4945, 0.2538, 0.4925], ["O", 0.4451, 0.4672, 0.0927], ["O", 0.9625, 0.514, 0.2505], ["O", 0.0167, 0.2645, 0.1155], ["Sc", 0.6125, 0.1626, 0.2127], ["Sc", 0.6846, 0.3466, 0.6948], ["O", 0.0172, 0.5768, 0.7365], ["O", 0.2748, 0.6842, 0.8383], ["Ca", 0.3474, 0.3922, 0.2602], ["O", 0.2357, 0.0052, 0.1107], ["O", 0.7808, 0.1712, 0.7115], ["O", 0.3308, 0.9144, 0.7655], ["Sc", 0.1616, 0.2887, 0.9888], ["Sc", 0.0552, 0.4071, 0.7213], ["Sc", 0.1551, 0.9798, 0.799], ["Ca", 0.0254, 0.6804, 0.386], ["Sc", 0.7064, 0.031, 0.5718], ["Sc", 0.6729, 0.1123, 0.8503], ["O", 0.7931, 0.2893, 0.2046], ["O", 0.4683, 0.7841, 0.285], ["O", 0.0158, 0.8819, 0.4381], ["Sc", 0.9792, 0.9362, 0.6034], ["Sc", 0.8435, 0.5919, 0.6758], ["O", 0.8044, 0.894, 0.6406], ["O", 0.9693, 0.0016, 0.7772], ["Sc", 0.4198, 0.0162, 0.6398], ["O", 0.4999, 0.4074, 0.6218], ["O", 0.5866, 0.9918, 0.7157], ["O", 0.2704, 0.2391, 0.1411], ["O", 0.4467, 0.474, 0.8529], ["Ca", 0.6667, 0.8975, 0.0871], ["Sc", 0.1694, 0.1332, 0.2485], ["O", 0.6609, 0.6855, 0.6219], ["O", 0.0181, 0.725, 0.1509], ["O", 0.1258, 0.1343, 0.8913], ["Sc", 0.8887, 0.1115, 0.1209], ["O", 0.1017, 0.8125, 0.6997], ["O", 0.8775, 0.6453, 0.5146], ["Sc", 0.7287, 0.7099, 0.4498], ["Sc", 0.3821, 0.3217, 0.7554], ["O", 0.6968, 0.4236, 0.9957], ["O", 0.8745, 0.3672, 0.421], ["O", 0.836, 0.7761, 0.3076], ["O", 0.9002, 0.5431, 0.0252], ["O", 0.5533, 0.1868, 0.0492]]}, "run_times": ["r²SCAN and HSE06 on the channel's crystal in our DFT code (8 atoms): 8 s on 16 vCPUs (Intel Xeon).", "melt and quench of the insulator on the channel with PET-MAD, 10 runs (278 atoms): 861 to 1,828 s each on 16 vCPUs (AMD EPYC, Intel Xeon).", "r²SCAN relaxation of the stack in our DFT code, 10 runs (374 atoms): 223 to 582 s each on 16 vCPUs (Intel Xeon).", "melt, quench and vibrations of the glass with PET-MAD, on its energy's gradient, 6 runs (108 atoms): 3,145 to 6,518 s each on 4 vCPUs (AMD EPYC).", "r²SCAN relaxation of the glass in our DFT code, 6 runs (108 atoms): 77 to 202 s each on 16 vCPUs (AMD EPYC, Intel Xeon).", "levels of the glass in our DFT code, once with HSE06 and twice with dielectric-dependent PBE0, 6 runs (108 atoms): 229 to 616 s each on 16 vCPUs (AMD EPYC)."]}